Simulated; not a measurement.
{"formula": "RbK2HoV2O8", "space_group": "P-3m1", "property": "effective masses", "method": {"name": "r²SCAN without spin–orbit coupling or phonons, as the bare bands' conductivity masses, averaged over each edge's carriers at 300 K", "program": "Our DFT code and BoltzTraP2 26.3.1"}, "notes": ["A carrier's mass is the harmonic mean over directions.", "The distance to the next band is the least at one k-point, among the states within 0.1 eV of the edge.", "Real 4f levels, which are left out, can lie within the gap, and then take the place of a band edge.", "The remaining notes are on the crystal's structure and ground state.", "Ho is calculated as trivalent, with its 4f electrons held in the core, so their moment and levels are left out. Its PAW file is pslibrary's, regenerated with an added f projector that was set by agreement with VASP.", "The gap in r²SCAN is usually too narrow, but the 4f levels that are left out, above all Pr's and Tb's, can really lie inside a wide gap, and make the real one narrower still."], "caution": "Some of these results are doubtful; see the notes after them.", "structure": {"cell": {"a": 5.922, "c": 7.615}, "sites": [["Rb", "1a", 0, 0, 0], ["K", "2d", "1/3", "2/3", 0.3113], ["Ho", "1b", 0, 0, 0.5], ["V", "2d", "1/3", "2/3", 0.754], ["O", "2d", "1/3", "2/3", 0.9705], ["O", "6i", 0.1751, 0.8249, 0.6737]], "relaxed_in": "r²SCAN", "starting_structure": "a calculated one from the Materials Project"}, "values": {"electron_mass_mₑ": 1.7, "electron_masses_by_direction_mₑ": {"in the ab plane": 1.4, "along c": 3.5}, "electron_density_of_states_mass_mₑ": 2.7, "effective_density_of_conduction_states_at_300_K_per_cm3": 1.1e+20, "conduction_bottom_at": "Γ", "distance_to_the_next_conduction_band_eV": 0.0, "hole_mass_mₑ": 3.5, "hole_masses_by_direction_mₑ": {"in the ab plane": 3.5, "along c": 3.6}, "hole_density_of_states_mass_mₑ": 9.9, "effective_density_of_valence_states_at_300_K_per_cm3": 7.9e+20, "valence_top_at": "M", "distance_to_the_next_valence_band_eV": 0.0}, "ground_state": {"method": "r²SCAN", "program": "our DFT code", "energy_above_hull_meV_per_atom": 0, "magnetic_order_without_4f_moments": "none"}, "notes_on_the_results": {"notes": ["Two bands meet at the conduction bottom, to within 5 meV."], "on_the_method": {"known_error": "We have no test on bands as narrow as its holes', whose masses depend strongly on the functional, and whose real carriers often hop as small polarons."}}, "run_times": {"this_property": ["Our DFT code, r²SCAN single point with band energies, 2 runs (14 atoms, 48 k-points): 8 s (bands at 1 k-point) and 16 s (bands at 38 k-points) on 4 vCPUs (Intel Xeon).", "Our DFT code, r²SCAN single point with band energies, 4 runs (14 atoms, 48 k-points): from 12 s (bands at 233 k-points) to 22 s (bands at 320 k-points) on 16 vCPUs (Intel Xeon), summing to 64 s.", "BoltzTraP2, band interpolation and Boltzmann transport (14 atoms, 9 bands, 487 irreducible k-points): 9 s on 4 vCPUs (AMD EPYC).", "Together these used 19 vCPU-minutes."]}}